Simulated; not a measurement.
{"material": "amorphous Al₇₄Si₂₆ oxynitride with 11% N", "nominal_atomic_percent": {"Al": 29.08, "N": 6.68, "O": 54.03, "Si": 10.22}, "how_its_cells_were_made": "The learned potential PET-MAD-S 1.6 cooled 6 melts of about 98 atoms (starting temperature 3700 to 4000 K) at 81 to 88 K/ps, with its pressure corrected to DFT's, to 45% of their starting temperature, and then to 300 K in a few ps. VASP, in r²SCAN+rVV10 without spin, then relaxed each glass's atoms and volume at 0 K. Springs kept the hot anions from pairing. So fast a quench leaves more disorder than a real glass has, and the composition may really crystallise or unmix.", "cell": "Number 1 of 6. One cell's values scatter about the glass's.", "atoms_in_the_cell": {"Al": 29, "N": 7, "O": 53, "Si": 10}, "structure": {"method": "A learned potential's quench, last relaxed in r²SCAN+rVV10 by our DFT code.", "cubic_cell_side_angstrom": 10.281, "positions_angstrom": {"Al": [[5.6, 5.1, 6.73], [6.27, 3.35, 9.96], [7.63, 3.57, 4.52], [6.72, 8.41, 8.3], [3.69, 4.17, 8.48], [1.03, 3.42, 8.24], [3.97, 1.95, 7.12], [9.14, 6.22, 3.78], [3.16, 8.23, 0.97], [3.64, 0.8, 1.85], [9.0, 1.01, 3.53], [3.75, 7.34, 8.28], [4.53, 3.33, 4.21], [5.22, 10.19, 9.64], [1.13, 9.55, 2.91], [6.21, 1.91, 2.24], [8.97, 1.71, 9.0], [4.63, 6.34, 3.84], [0.92, 8.64, 8.09], [2.67, 0.58, 9.54], [0.41, 2.84, 5.35], [10.24, 7.73, 0.82], [7.63, 0.06, 0.75], [6.73, 2.74, 7.21], [2.33, 8.13, 5.47], [3.87, 4.03, 1.53], [0.32, 1.79, 0.92], [6.95, 7.72, 5.61], [1.58, 6.08, 9.83]], "N": [[7.48, 4.12, 6.26], [0.85, 8.55, 4.41], [5.05, 3.36, 7.37], [6.71, 6.69, 7.12], [6.89, 3.44, 1.37], [3.74, 9.84, 0.45], [5.76, 7.76, 4.25]], "O": [[4.98, 8.53, 8.56], [5.1, 5.13, 2.48], [6.93, 6.22, 1.23], [5.99, 1.12, 0.58], [2.85, 6.55, 4.6], [6.61, 8.71, 1.67], [1.91, 4.86, 8.67], [0.22, 3.28, 1.89], [6.96, 9.82, 9.35], [2.1, 1.5, 0.71], [6.64, 4.87, 9.08], [4.14, 7.75, 2.37], [3.08, 7.05, 9.93], [8.91, 10.19, 5.05], [7.74, 5.04, 3.44], [5.03, 0.02, 2.91], [2.34, 4.85, 1.08], [3.07, 4.2, 3.41], [2.53, 0.36, 3.22], [3.79, 1.92, 5.24], [4.43, 3.76, 10.11], [1.58, 4.15, 5.39], [3.17, 9.67, 5.54], [4.31, 2.43, 2.32], [0.76, 5.5, 3.21], [8.56, 7.67, 4.77], [2.55, 2.67, 7.85], [9.15, 2.58, 4.4], [6.87, 1.35, 6.18], [4.97, 4.97, 5.03], [1.25, 1.33, 5.25], [8.82, 8.82, 0.68], [4.2, 5.75, 7.73], [1.39, 10.16, 8.68], [0.19, 5.81, 0.68], [4.18, 0.84, 8.47], [9.05, 5.53, 8.05], [7.26, 9.14, 6.7], [1.44, 8.41, 1.59], [10.06, 3.43, 6.94], [2.33, 7.8, 7.24], [9.03, 7.12, 2.21], [9.05, 1.05, 0.31], [9.08, 0.79, 7.54], [7.63, 7.31, 9.5], [0.12, 2.66, 9.47], [9.58, 5.43, 5.31], [0.05, 0.57, 2.51], [0.58, 7.55, 9.42], [9.97, 8.52, 6.86], [6.2, 2.76, 3.93], [7.38, 2.45, 8.81], [7.62, 0.8, 2.53]], "Si": [[2.04, 5.13, 4.26], [5.42, 8.74, 2.89], [8.02, 0.29, 6.47], [9.01, 4.73, 6.63], [0.83, 4.72, 1.71], [7.54, 6.01, 8.49], [7.74, 7.6, 1.11], [6.73, 4.9, 2.08], [2.68, 0.73, 4.83], [9.75, 8.7, 5.3]]}}, "density": {"method": "The volume that VASP's r²SCAN+rVV10 gave after the learned potential's quench.", "known_error": "It was 4% from the measured density (root mean square) in 45 oxide glasses and dense films.", "g_per_cm3": 3.07}, "thermal_conductivity": {"method": "Calculated by the harmonic theory of Allen and Feldman, in r²SCAN+rVV10 without spin, by our plane-wave PAW DFT code. That relaxed the cell's atoms again at its volume, to 0.003 eV/Å, and found its force constants by perturbation theory, at 500 eV and Γ. They were interpolated to 4×4×4 wavevectors, with the long-ranged forces of the Born charges. A mode's diffusivity sums its couplings to the others by the heat flux, and we gave that sum's delta function a Gaussian's standard deviation of 1.6 meV, which is four spacings of the lower half of the modes. The modes have Bose–Einstein statistics, and the structure is frozen at every temperature. Anharmonicity, the long free paths of sound waves, any electrons' heat and a film's interfaces are left out.", "known_error": "It usually reads low, and it failed its check on films. For about 55 bulk oxide glasses at room temperature, it gave a median 0.8 of the measured value, and 0.65 to 1.1 for eight in ten. About a quarter of those were measured as diffusivities, which we multiplied by our own heat capacities. For 19 oxide and nitride films the median was 0.8 too, but that range was 0.5 to 1.6, and it predicted the changes between one laboratory's films no better than assuming none. In–Zn and In–Ga–Zn oxides read 0.45 to 0.75, and no oxide of Hf or Zr could be checked. Other temperatures are nearly unchecked, and the cold values can be much lower still, as Si₃N₄'s was at 100 K.", "cautions": ["Some of these results are doubtful; see the notes after them."], "at_300_k_w_per_m_k": 1.38, "along_x_y_and_z_at_300_k_w_per_m_k": [1.36, 1.41, 1.38], "by_temperature_w_per_m_k": {"100 K": 0.532, "150 K": 0.844, "200 K": 1.08, "250 K": 1.26, "300 K": 1.38, "400 K": 1.55, "500 K": 1.65, "600 K": 1.71}, "notes_on_the_results": {"cautions": ["In this cell, halving or doubling the Gaussian changes the value at 100 K by 11%."]}}, "dielectric_response": {"method": "Perturbation theory in r²SCAN+rVV10 by our DFT code, on a shifted 2×2×2 mesh, with the ions' part from the harmonic modes at Γ. One soft mode can dominate that part in a cell.", "known_error": "These weren't themselves checked against measurements. In 356 oxide cells both constants were a median 2% above those of a method in VASP, whose static constant erred by about 25% against measured oxides. That one was 1.6 to 1.8 times too high for five of nine films with much La or Zr, and only 0.4 to 0.6 of the four highest measured constants, those of Nb₂O₅, SrTa₂O₆, LaLuO₃ and a bismuth borate.", "electronic_dielectric_constant": 2.89, "static_dielectric_constant": 7.72, "mean_born_charges_e": {"Al": 2.79, "N": -2.13, "O": -1.84, "Si": 3.16}}, "run_times": ["r²SCAN+rVV10 relaxation, perturbation theory with a field and Allen–Feldman sums in our DFT code (99 atoms): 327 s on 16 vCPUs (AMD EPYC)."]}